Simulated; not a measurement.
{"formula": "V6CrAl", "space_group": "Amm2", "property": "relaxed structure and formation energy", "method": {"name": "r²SCAN", "program": "dft", "known_error": "On magnetic metals in our tests, it missed measured formation enthalpies by 0.08 eV per atom and volumes by 2% on average. Its competing phases and elements may have used any of our builds. Put on one zero, their energies agreed within 0.13 meV per atom in nine of ten, but about one magnetic run in fifty ended in another state."}, "notes": ["A learned potential took the relaxation's first steps, and DFT finished it. No distortion of lower symmetry was looked for, except any that an order of spins or orbitals brings, so the crystal may be unstable against one.", "The hull is built from a list of measured and predicted phases of these elements, in the same method. Most of those were relaxed by a learned potential and then loosely by DFT, which in a few left the potential's cell as it was.", "In our tests the cohesive energies of 22 transition metals missed by 0.4 eV per atom on average, and a compound carries its elements' errors in proportion.", "The states at the Fermi level are averaged over about 0.1 eV.", "A label such as V1 counts that element's sites, in the structure's order.", "The formation energy is relative to bcc V, antiferromagnetic bcc Cr and fcc Al.", "r²SCAN puts the magnetic metals Cr, Fe and Co too low in energy beside many of their compounds, so one that has been made can seem unstable, most of all where that element is among its competing phases. In our tests, the formation energies of CoSb, Co₂P, Zr₂Co, HfCo₂, FeGe, FeSi and Cr₃Si lay about 0.1 to 0.2 eV per atom above measured ones, but those of Pt's alloys with Cr or Fe (CrPt₃, FePt, FePt₃ and Fe₃Pt) lay about as far below."], "caution": "Some of these results are doubtful; see the notes after them.", "values": {"formation_energy_eV_per_atom": -0.062, "energy_above_hull_meV_per_atom": 76, "cohesive_energy_eV_per_atom": 4.45, "band_gap_eV": 0.0, "states_at_fermi_level_per_eV_per_atom": 1.19, "unenhanced_sommerfeld_coefficient_mJ_per_K2_per_mol_of_atoms": 2.8, "density_g_per_cm3": 6.04, "volume_Å3_per_atom": 13.21, "magnetic_order": "antiferromagnetic", "kind_of_order_is_decided_in_this_method": false, "net_moment_μB_per_formula_unit": 0.0, "dimensions_of_bonding": 3, "is_polar": true, "nearest_neighbours_Å": {"V–V": 2.49, "V–Cr": 2.54, "V–Al": 2.6}, "neighbours": {"V1": "10 V (8 at 2.58 to 2.62 and 2 at 3.02 Å), 2 Al at 2.92 Å and 2 Cr at 2.99 Å", "V2": "10 V (8 at 2.49 to 2.63 and 2 at 3.02 Å), 2 Al at 2.99 Å and 2 Cr at 3.03 Å", "V3": "10 V at 2.49 to 3.24 Å, 2 Cr at 2.59 and 2.62 Å and 2 Al at 2.63 Å", "V4": "2 Cr at 2.54 Å, 10 V at 2.58 to 3.06 Å and 2 Al at 2.60 and 2.61 Å", "Cr": "12 V (8 at 2.54 to 2.62 and 4 at 2.99 to 3.03 Å) and 2 Al at 2.93 Å", "Al": "12 V at 2.60 to 2.99 Å and 2 Cr at 2.93 Å"}, "lowest_mixture_of_other_formulas": [{"formula": "V3Al", "space_group": "Fm-3m", "share_of_atoms": 0.5, "formation_energy_eV_per_atom": -0.278, "structure_is_from": "our own calculations"}, {"formula": "V", "share_of_atoms": 0.375}, {"formula": "Cr", "share_of_atoms": 0.125}], "energy_above_that_mixture_meV_per_atom": 76}, "structure": {"cell": {"a": 4.149, "b": 5.977, "c": 8.527}, "sites": [["V", "2a", 0, 0, 0], ["V", "2b", 0.5, 0, 0.2568], ["V", "4d", 0, 0.2293, 0.2584], ["V", "4e", 0.5, 0.2438, 0.5065], ["Cr", "2a", 0, 0, 0.516], ["Al", "2b", 0.5, 0, 0.7593]], "relaxed_in": "r²SCAN", "before_relaxation": {"source": "a calculated one from the Alexandria database", "space_group": "Amm2", "cell": {"a": 4.188, "b": 6.003, "c": 8.501}, "sites": [["V", "2a", 0, 0, 0], ["V", "2b", 0.5, 0, 0.2566], ["V", "4d", 0, 0.2319, 0.2577], ["V", "4e", 0.5, 0.244, 0.5067], ["Cr", "2a", 0, 0, 0.5162], ["Al", "2b", 0.5, 0, 0.7594]]}}, "notes_on_the_results": {"notes": ["Another structure of this formula, one from Alexandria in space group Pm-3, lies 13 meV per atom below the crystal. That structure has a formation energy of −0.075 eV per atom and 13.3 Å³ per atom, and is listed with 8 atoms in its primitive cell. On its own mesh of k-points, that structure's gap is zero in r²SCAN.", "The magnetic order is undecided, since the lowest states are too close to rank with confidence. DFT often gives a metal weak moments that the real one lacks, so this one's may not be real."]}, "run_times": {"relaxation_and_ground_state": ["The learned potential PET-OMat, first guess at the structure, which DFT may not use (8 atoms): 9 s on 4 vCPUs (AMD EPYC).", "r²SCAN single point, 22 runs (8 atoms): from 10 s (288 k-points, light settings) to 51 s (288 k-points, spin-polarised, light settings) on 4 vCPUs (AMD EPYC), summing to 11 min.", "r²SCAN single point, 7 runs (spin-polarised): from 15 s (16 atoms, 144 k-points, light settings) to 34 s (8 atoms, 864 k-points) on 16 vCPUs (AMD EPYC), summing to 3.1 min.", "r²SCAN relaxation, 6 runs: from 16 s (8 atoms, 864 k-points, 4 steps) to 60 s (16 atoms, 432 k-points, spin-polarised, 5 steps) on 16 vCPUs (AMD EPYC), summing to 3.6 min.", "r²SCAN single point (8 atoms, 256 k-points, spin-polarised, light settings): 4.3 min on 4 vCPUs (AMD EPYC).", "r²SCAN single point with band energies (16 atoms, 432 k-points, bands at 197 k-points, spin-polarised): 96 s on 16 vCPUs (AMD EPYC).", "Together these used 3.2 vCPU-hours."]}}